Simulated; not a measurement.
{"formula": "WMo3", "space_group": "Pm-3n", "property": "plasma frequency and Fermi velocity", "method": {"name": "r²SCAN", "program": "The DFT code and BoltzTraP2 26.3.1", "known_error": "In our tests on 28 metals, its plasma frequencies missed the measured ones by 13% in the median and were mostly too high, most of all in the magnets Fe and FeSn, at 1.7 and 2.6 times the measured."}, "notes": ["BoltzTraP2 interpolated the bands from 385 irreducible k-points. The sums over the Fermi surface are at 300 K, without spin–orbit coupling. The plasma frequency is Drude's, unscreened. All electrons are taken to have one mean free path λ, which isn't calculated. Correlations that make electrons heavier are left out."], "caution": "The crystal's structure or ground state is in some doubt; see the notes after the results.", "structure": {"cell": {"a": 5.034}, "sites": [["W", "2a", 0, 0, 0], ["Mo", "6c", 0.25, 0, 0.5]], "relaxed_in": "r²SCAN", "starting_structure": "a calculated one from the Alexandria database"}, "values": {"plasma_frequency_eV": 4.64, "rms_fermi_velocity_1e5_m_per_s": 5.4, "resistivity_times_mean_free_path_1e-16_ohm_m2": 13.2}, "ground_state": {"method": "r²SCAN", "program": "dft", "energy_above_hull_meV_per_atom": 105, "magnetic_order": "none"}, "notes_on_the_results": {"notes": ["On their own k-mesh, these sums have 0.45 states per eV and atom at the Fermi level.", "The remaining notes are on the crystal's structure and ground state.", "Another structure of this formula, one from OQMD in space group Fm-3m, lies 104 meV per atom below the crystal."]}, "run_times": {"this_property": ["r²SCAN single point with band energies, 3 runs (8 atoms, 500 k-points): from 9 s (bands at 35 k-points) to 14 s (bands at 168 k-points) on 4 vCPUs (AMD EPYC), summing to 36 s.", "r²SCAN single point with band energies, 4 runs (8 atoms, 500 k-points): from 7 s (bands at 385 k-points) to 14 s (bands at 320 k-points) on 16 vCPUs (AMD EPYC), summing to 45 s.", "BoltzTraP2, band interpolation and Boltzmann transport, 4 runs (8 atoms, 5 bands): from 3 s (35 irreducible k-points) to 9 s (385 irreducible k-points) on 4 vCPUs (AMD EPYC), summing to 24 s.", "Together these used 16 vCPU-minutes."]}}